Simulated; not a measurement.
{"formula": "C13H18N2O4", "space_group": "P-1", "property": "orbital make-up of the electronic states", "method": {"name": "r²SCAN+rVV10, with Löwdin's projections of the states", "program": "our DFT code", "known_error": "In our tests on 61 crystals, our DFT code and VASP agreed within 0.05 eV on a centre and 1 point on a share nine times in ten, but another choice of orbitals often changes a share by 10 to 60% of itself, and typically moves a centre by 0.1 eV, or by 0.3 for an early metal's d and 0.7 for a metal's p."}, "notes": ["Our DFT code projects the states on free atoms' orbitals, made orthogonal by Löwdin's method, and our own script averages over energy, so counts and shares are approximate.", "A shell's centre is the mean energy of the middle 80% of its filled states, over all its element's atoms, and its marks are the means around their 10% and 90% points. Its count includes its share of the bonds, so a formally empty shell has one too.", "What a shell has below the lowest energy that is counted, as in the 2s bands of N, O and F, is left out, so its count can be short.", "Energies are from the valence-band top, and states are counted down to −12 eV. A shell may have gaps between its marks, so its centre is a mean and needn't be a level. Weight in a distant band can pull a mark far out, and the centre too.", "The shares of the highest filled and the lowest empty state are means over any states that are degenerate with them. Those within 0.3 eV can differ, since a flatter band nearby can outweigh that state.", "The rest of the states lies in shells that aren't named, such as most elements' outer s, or in no orbital, as between the atoms.", "The remaining notes are on the crystal's structure and ground state.", "In a crystal of molecules, the gap in r²SCAN+rVV10 was typically 35 to 45% narrower than by G₀W₀ in our tests."], "values": {"filled_shells": {"C 2p": {"electrons_per_atom": 2.8, "centre_eV": -4.34, "lower_mark_eV": -8.8, "upper_mark_eV": -1.3}, "H 1s": {"electrons_per_atom": 0.7, "centre_eV": -4.56, "lower_mark_eV": -9.9, "upper_mark_eV": -1.7}, "O 2p": {"electrons_per_atom": 4.6, "centre_eV": -3.34, "lower_mark_eV": -7.5, "upper_mark_eV": -0.4}, "N 2p": {"electrons_per_atom": 2.8, "centre_eV": -6.13, "lower_mark_eV": -7.8, "upper_mark_eV": -1.6}}, "shares_within_0.3_eV_of_the_valence_band_top_percent": {"C 2p": 39, "O 2p": 38, "N 2p": 20, "H 1s": 2, "the rest": 2}, "shares_within_0.3_eV_of_the_conduction_band_bottom_percent": {"N 2p": 81, "C 2p": 10, "O 2p": 3, "H 1s": 2, "the rest": 5}, "shares_of_the_highest_filled_state_percent": {"C 2p": 42, "O 2p": 32, "N 2p": 23, "H 1s": 2, "the rest": 1}, "shares_of_the_lowest_empty_state_percent": {"N 2p": 78, "C 2p": 11, "O 2p": 3, "H 1s": 2, "the rest": 5}}, "structure": {"cell": {"a": 7.308, "b": 8.785, "c": 9.967, "alpha": 101.87, "beta": 93.79, "gamma": 92.29}, "sites": [["C", "2i", -0.0089, 0.1432, 0.3975], ["C", "2i", 0.0442, 0.3013, 0.3708], ["C", "2i", 0.0536, 0.947, 0.2048], ["C", "2i", 0.1161, 0.7365, 0.0052], ["C", "2i", 0.1942, 0.8356, 0.1435], ["C", "2i", 0.2058, 0.583, 0.9915], ["C", "2i", 0.2406, 0.7152, 0.2371], ["C", "2i", 0.2899, 0.5792, 0.1261], ["C", "2i", 0.3675, 0.9291, 0.1176], ["C", "2i", 0.3876, 0.7759, 0.3554], ["C", "2i", 0.4454, 0.6493, 0.431], ["C", "2i", 0.446, 0.1427, 0.6898], ["C", "2i", 0.4982, 0.9911, 0.2435], ["H", "2i", -0.0108, 0.6161, 0.2311], ["H", "2i", 0.0354, 0.301, 0.2612], ["H", "2i", 0.0327, 0.285, 0.997], ["H", "2i", 0.0108, 0.1422, 0.5063], ["H", "2i", 0.0483, 0.6135, 0.58], ["H", "2i", 0.1505, 0.8939, 0.6396], ["H", "2i", 0.1434, 0.7921, 0.9197], ["H", "2i", 0.1839, 0.3386, 0.4136], ["H", "2i", 0.3223, 0.0215, 0.0665], ["H", "2i", 0.3183, 0.8631, 0.4263], ["H", "2i", 0.3282, 0.575, 0.4453], ["H", "2i", 0.3498, 0.1013, 0.5992], ["H", "2i", 0.3735, 0.2268, 0.7619], ["H", "2i", 0.3817, 0.9524, 0.7889], ["H", "2i", 0.4417, 0.8505, 0.0425], ["H", "2i", 0.4336, 0.0785, 0.317], ["H", "2i", 0.4534, 0.4231, 0.6236], ["H", "2i", 0.49, 0.2977, 0.4673], ["O", "2i", 0.0825, 0.673, 0.2999], ["O", "2i", 0.0908, 0.035, 0.8554], ["O", "2i", 0.1105, 0.027, 0.3306], ["O", "2i", 0.2023, 0.4794, 0.8874], ["N", "2i", 0.3603, 0.4515, 0.147], ["N", "2i", 0.419, 0.3371, 0.1565]], "relaxed_in": "r²SCAN+rVV10", "starting_structure": "a measured one from the Crystallography Open Database"}, "ground_state": {"method": "r²SCAN+rVV10", "program": "our DFT code", "energy_above_hull_meV_per_atom": 209, "magnetic_order": "none"}, "notes_on_the_results": {"notes": ["The remaining notes are on the crystal's structure and ground state.", "Its volume ends 8% smaller than in the measured structure from which it began. The calculation leaves out thermal and zero-point expansion."]}, "run_times": {"this_property": ["Our DFT code, r²SCAN+rVV10 single point with density of states (74 atoms, 36 k-points, 336-point k-mesh for the density of states): 86 s on 16 vCPUs (AMD EPYC)."]}}